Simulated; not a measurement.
{"formula": "SrCu2F11", "space_group": "I4/mcm", "property": "electric field gradients and quadrupole couplings", "method": {"name": "r²SCAN", "program": "dft", "known_error": "In our tests on 74 crystals, none a known magnet or with a U, 83 quadrupole couplings lay typically 10% from the measured ones, but small ones can be far off, and in four salts with nearly degenerate d orbitals Fe's Mössbauer splittings were mostly 1.6 to 3 times too large."}, "notes": ["The gradients are for atoms at rest. Vzz is the tensor's principal value of largest size. A coupling is the size of eQVzz/h, for the isotope's tabulated quadrupole moment Q (Stone, IAEA, INDC(NDS)-0833, 2021). A site's number counts its element's sites in the structure's order.", "The gradients are those of the magnetic state, whose order, uneven filling of the orbitals or slight distortion can give a site a gradient or an asymmetry that the structure's symmetry forbids. Where it makes a site's atoms differ, the largest is given. An NQR line leaves out the hyperfine field of that order, which would split it.", "The remaining notes are on the crystal's structure and ground state.", "DFT overbinds the F₃⁻ ion. In our test of the free ion, F⁻ and F₂ bind by 1.03 eV in CCSD(T), but by 1.76 in r²SCAN and 1.24 in HSE06. So a crystal that holds it can seem more stable than it is, by about that difference for each ion. In our tests on three salts of Br₃⁻ and I₃⁻, which are measured from the solid halogens, r²SCAN and HSE06 differed by under 0.1 eV, against 0.6 to 0.7 for those of F₃⁻.", "r²SCAN can choose the wrong magnetic order, or give one to a crystal that really has none."], "caution": "The crystal's structure or ground state is in some doubt; see the notes after the results.", "values": {"sites": {"Sr": {"Vzz_1e21_V_per_m2": 0.018, "asymmetry": 0.0, "isotope": "87Sr", "quadrupole_coupling_size_MHz": 0.133, "highest_NQR_line_MHz": 0.022}, "Cu": {"Vzz_1e21_V_per_m2": -10.9, "asymmetry": 0.0, "Vzz_axis": "at right angles to c (towards a neighbouring F)", "isotope": "63Cu", "quadrupole_coupling_size_MHz": 57.8, "highest_NQR_line_MHz": 28.9}, "F1": {"Vzz_1e21_V_per_m2": 48.0, "asymmetry": 0.17}, "F2": {"Vzz_1e21_V_per_m2": 42.8, "asymmetry": 0.01}, "F3": {"Vzz_1e21_V_per_m2": 24.9, "asymmetry": 0.11}}}, "structure": {"cell": {"a": 8.954, "c": 10.492}, "sites": [["Sr", "4a", 0, 0, 0.25], ["Cu", "8h", 0.2057, 0.7057, 0], ["F", "4d", 0, 0.5, 0], ["F", "8h", 0.3579, 0.8579, 0], ["F", "32m", 0.101, 0.2054, 0.382]], "relaxed_in": "r²SCAN", "starting_structure": "a calculated one from the Alexandria database"}, "ground_state": {"method": "r²SCAN", "program": "dft", "energy_above_hull_meV_per_atom": 115, "magnetic_order": "antiferromagnetic"}, "notes_on_the_results": {"notes": ["Among the atoms of Cu, Vzz lies along 2 different directions.", "By Löwdin's projections, Cu's d orbitals hold 8.77 electrons, and dxy + dx²−y² − (dxz + dyz)/2 − dz² is −0.52, with z along the axis of Vzz. These counts move charge from anions to cations, so they compare only between sites with like neighbours, and to about 0.03 electron. A positive imbalance makes Vzz more positive, but uneven p orbitals, which aren't counted, often outweigh it.", "The remaining notes are on the crystal's structure and ground state.", "Without a U, the gap in r²SCAN of a compound with moments on an open d shell can be several times too narrow."]}, "run_times": {"this_property": ["r²SCAN single point with electric field gradients (28 atoms, 5×5×5 k-mesh, spin-polarised): 50 s on 16 vCPUs (AMD EPYC).", "r²SCAN single point (28 atoms, 5×5×5 k-mesh, spin-polarised): 88 s on 16 vCPUs (AMD EPYC).", "Together these used 37 vCPU-minutes."]}}